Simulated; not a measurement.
{"formula": "Y4Mg3Cd", "space_group": "P4/mmm", "property": "Bader charges", "method": {"name": "r²SCAN, with Bader's analysis of the density", "program": "our DFT code", "known_error": "In our tests on over 100 crystals, our DFT code's and VASP's mean charges of an element differed by 0.01 e in the median, and by about 0.3 e at most, in perchlorates, where our DFT code's match a calculation with all the electrons."}, "notes": ["Sites are numbered by element in the order of the structure's list, and are given only where an element's atoms differ by 0.05 e or more.", "A Bader charge is not an oxidation state: in a salt it's usually smaller, and in an alloy it also counts how the atoms share the space.", "Our own script averages the atoms' charges, and gives any maximum of the density on a bond between two like atoms of a non-metal or metalloid to those atoms.", "Electrons between the atoms, as in an electride, count as an atom's unless the density has a maximum there."], "caution": "The crystal's structure or ground state is in some doubt; see the notes after the results.", "structure": {"cell": {"a": 3.799, "c": 15.151}, "sites": [["Y", "2g", 0, 0, 0.127], ["Y", "2g", 0, 0, 0.3791], ["Mg", "1c", 0.5, 0.5, 0], ["Mg", "2h", 0.5, 0.5, 0.2513], ["Cd", "1d", 0.5, 0.5, 0.5]], "relaxed_in": "r²SCAN", "starting_structure": "a calculated one from the Alexandria database"}, "values": {"mean_charges_e": {"Y": 1.15, "Mg": -0.94, "Cd": -1.77}, "charges_of_unlike_sites_e": {"Y1": 1.02, "Y2": 1.28, "Mg1": -0.98, "Mg2": -0.92}, "mean_basin_volumes_Å3": {"Y": 22.3, "Mg": 30.8, "Cd": 36.9}}, "ground_state": {"method": "r²SCAN", "program": "our DFT code", "energy_above_hull_meV_per_atom": 2, "magnetic_order": "ferromagnetic", "kind_of_order_is_decided_in_this_method": false}, "notes_on_the_results": {"notes": ["The remaining notes are on the crystal's structure and ground state.", "The magnetic order is undecided, since a rougher run with opposed spins, which are slight within the atomic spheres, ended near or below parallel spins and wasn't followed up. DFT often gives a metal weak moments that the real one lacks, so this one's may not be real."]}, "run_times": {"this_property": ["Our DFT code, r²SCAN single point with Bader charges (8 atoms, 392 k-points, spin-polarised): 3.0 min on 4 vCPUs (Intel Xeon)."]}}